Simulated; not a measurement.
{"formula": "GaSe", "space_group": "P-6m2", "property": "point defect", "of": {"defect": "S on Se's site", "site": ["Se", "2g", 0, 0, 0.3523]}, "method": {"name": "r²SCAN+rVV10 supercell at one k-point, searched from several starting structures in PBEsol, corrected for its size, and set against HSE06's band edges", "program": "VASP 6.6.1, with our DFT code for the band edges and the permittivity, and pydefect 0.10.1 for the correction", "known_error": "This sort of defect wasn't checked systematically, but donors' levels deeper than 0.1 eV were 0.4 eV from measured ones on average, and anion vacancies' 0.6 eV; formation energies were 0.5 eV off for Schottky and Frenkel pairs, nearly all in halides, and a like calculation of neutral oxygen vacancies was 0.8 eV off."}, "notes": ["An electron that might trap itself beside it wasn't sought. Only the nearest neighbours are listed, so longer bonds may be left out.", "The remaining notes are on the crystal's structure and ground state.", "The gap in r²SCAN+rVV10 is typically 20 to 30% too narrow, by our tests."], "caution": "Some of these results are doubtful; see the notes after them.", "structure": {"cell": {"a": 3.755, "c": 16.06}, "sites": [["Ga", "2g", 0, 0, 0.0757], ["Ga", "2h", "1/3", "2/3", 0.4243], ["Se", "2g", 0, 0, 0.3523], ["Se", "2i", "2/3", "1/3", 0.1478]], "relaxed_in": "r²SCAN+rVV10", "starting_structure": "a measured one from the Crystallography Open Database"}, "values": {"host_band_gap_eV": 1.84, "stable_charges": [0], "transition_levels": [], "formation_energy_with_fermi_level_at_valence_band_top_eV": {"0": 0.05}, "formation_energy_with_fermi_level_in_mid_gap_eV": 0.05, "growth_for_these_energies": {"favours_the_defect": "most", "chemical_potentials_from_elements_at_0_K_eV": {"S": -0.95, "Se": -0.75}, "in_equilibrium_with": ["solid GaS from the Materials Project"]}}, "ground_state": {"method": "r²SCAN+rVV10", "program": "our DFT code", "energy_above_hull_meV_per_atom": 0, "magnetic_order": "none"}, "notes_on_the_results": {"notes": ["Charges from +2 to −2 were calculated, in a supercell of 56 atoms whose images lie 9.9 Å apart. There, at one mean-value k-point, away from Γ, VASP relaxed 13 defect structures with PBEsol, and then, with r²SCAN+rVV10, the best at each charge that the defect held. A relaxation stops, often at its first step in the second functional, once it is predicted to gain under 4 meV more in the first or 8 meV in the second, and that gain is counted. One that runs out of steps may have up to 50 meV left. The size correction (after Kumagai and Oba) uses a static permittivity taken as 6.1 to 10.4 by axis. In our DFT code's perturbation theory with r²SCAN a polar vibration is too near zero in frequency to fix the permittivity, and that vibration is taken as real and very soft. Of two sites it is on the one that is lowest at a charge of 0, by 0.00 eV in PBEsol. Its other charges were started only there, and on another site its levels may differ.", "Aligned by the mean electrostatic potential, HSE06's valence-band top lies 0.18 eV below r²SCAN+rVV10's, and its conduction-band bottom 0.26 eV above r²SCAN+rVV10's, whose gap is 1.40 eV with the supercell's settings. Unless it is said below, a deep level stays put while those edges move, so its depth changes by that edge's shift.", "The defect is neutral at every Fermi level, with no level in the gap.", "At a charge of 0, it has 3 Ga at 2.36 Å, where Se had 3 Ga at 2.46 Å."]}, "run_times": {"this_property": ["Our DFT code, r²SCAN single point, 2 runs (8 atoms): 8 s (72 k-points) and 13 s (300 k-points) on 4 vCPUs (AMD EPYC).", "Our DFT code, r²SCAN single point with band energies, 3 runs (8 atoms): from 9 s (128 k-points, bands at 4 k-points) to 17 s (72 k-points, bands at 56 k-points) on 4 vCPUs (AMD EPYC), summing to 36 s.", "Our DFT code, HSE06 single point with band energies (8 atoms, 98 k-points, bands at 3 k-points): 63 s on 16 vCPUs (AMD EPYC).", "Our DFT code, r²SCAN DFPT Γ-point phonons, permittivity and Born charges with their ground state (8 atoms, 128 k-points, 432-point k-mesh for the density and further k-points of its own for the field's response): 59 s on 16 vCPUs (AMD EPYC).", "pydefect, finite-size charge corrections, 11 runs: 2 s each on 4 vCPUs (Intel Xeon), summing to 22 s.", "Its runs, timed or not, include those on the perfect crystal, and any on an element, but not those behind its hull of competing phases."]}}